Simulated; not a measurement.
{"formula": "NaMgF3", "space_group": "Pnma", "property": "spin–orbit splittings at the band edges", "method": {"name": "r²SCAN with spin–orbit coupling", "program": "dft", "known_error": "In our tests on 11 semiconductors with no atom heavier than tellurium, r²SCAN's split-off energies were typically 5% under the measured ones (in Carrier and Wei, arXiv:cond-mat/0403409), while its gaps are usually too narrow, and its spin splittings have had only one test against measurement (Sakano et al., arXiv:1205.3005)."}, "notes": ["The bands, and so the gap, were made self-consistent with spin–orbit coupling, with no atom moved.", "The crystal has an inversion, which with time reversal keeps every level twofold, so no band's spins are split.", "Coordinates of k are in the reciprocal axes of the conventional cell.", "The remaining notes are on the crystal's structure and ground state.", "The gap of a halide in r²SCAN is typically 25 to 35% too narrow, by our tests."], "caution": "The crystal's structure or ground state is in some doubt; see the notes after the results.", "values": {"r²SCAN_gap_without_the_coupling_eV": 8.04, "r²SCAN_gap_with_the_coupling_eV": 8.04, "valence_top_at": "near k = (0, 0.29, 0)", "conduction_bottom_at": "Γ", "valence_spin_splitting_meV": 0, "valence_spin_splitting_coefficient_α_eV_Å": 0, "conduction_spin_splitting_meV": 0, "conduction_spin_splitting_coefficient_α_eV_Å": 0}, "structure": {"cell": {"a": 5.483, "b": 7.622, "c": 5.318}, "sites": [["Na", "4c", 0.0523, 0.25, 0.486], ["Mg", "4a", 0, 0, 0], ["F", "4c", 0.469, 0.25, 0.595], ["F", "8d", 0.2039, 0.5498, 0.7009]], "relaxed_in": "r²SCAN", "starting_structure": "a measured one from the Crystallography Open Database"}, "ground_state": {"method": "r²SCAN", "program": "dft", "energy_above_hull_meV_per_atom": 0, "magnetic_order": "none"}, "notes_on_the_results": {"notes": ["Without the coupling, neither edge is a threefold level that lies clear of the other bands, so no split-off energy is given.", "The remaining notes are on the crystal's structure and ground state.", "Only estimates put some other structures of this formula higher, so one may still be lower. They rest partly on a stored DFT result in the DFT code's r²SCAN, and partly on a structure that a learned potential relaxed, and DFT didn't."]}, "run_times": {"this_property": ["r²SCAN+SOC single point with band energies (20 atoms, 36 k-points, with a search for the band edges over many further k-points): 11 s on 16 vCPUs (AMD EPYC)."]}}